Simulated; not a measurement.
{"formula": "La2O2(O2)", "space_group": "C2/m", "property": "shifts of the vibrations at Γ with pressure", "method": {"name": "harmonic modes at Γ, from force constants by perturbation theory in r²SCAN, in cells with 2% less and more volume, with the shape and atoms relaxed", "program": "The DFT code, with our own scripts for the modes and their slopes", "known_error": "In our tests on 14 insulators without moments, half of 62 measured slopes, all under 10 cm⁻¹ per GPa, were met within 0.4, and nine in ten within 1.1."}, "notes": ["A Grüneisen parameter is −d ln ν/d ln V, and a slope is that times the frequency over the bulk modulus, both at zero pressure and 0 K.", "In our tests, two codes' Grüneisen parameters differed by up to 0.15 for lines above 170 cm⁻¹, and mostly by up to 0.4 for those from 90 to 150, and none under 90 was compared. For a line near 90 cm⁻¹ that pressure softens fast, they were −5.9 and −4.4.", "Polar modes are taken at their transverse frequencies.", "The cell's angles change too, so the axes' changes needn't add up to the volume's.", "The remaining notes are on the crystal's structure and ground state.", "The gap in r²SCAN is typically 20 to 30% too narrow, by our tests."], "structure": {"cell": {"a": 6.811, "b": 4.126, "c": 6.684, "beta": 97.84}, "sites": [["La", "4i", 0.2009, 0, 0.2312], ["O", "4i", 0.1533, 0, 0.8614], ["O", "4i", 0.4271, 0, 0.5728]], "relaxed_in": "r²SCAN", "starting_structure": "a calculated one from the Open Quantum Materials Database"}, "values": {"highest_mode_slope_cm-1_per_GPa": 4.0, "highest_mode_gruneisen_parameter": 0.58, "least_gruneisen_parameter_of_modes_from_50_cm-1": 0.58, "modes": [{"frequency_cm-1": 101, "symmetry": "Bg", "allowed_in": "Raman", "gruneisen_parameter": 0.6, "slope_cm-1_per_GPa": 0.5, "kinetic_energy_and_motion": "La 94%"}, {"frequency_cm-1": 103, "symmetry": "Ag", "allowed_in": "Raman", "gruneisen_parameter": 1.7, "slope_cm-1_per_GPa": 1.4, "kinetic_energy_and_motion": "La 98%"}, {"frequency_cm-1": 197, "symmetry": "Ag", "allowed_in": "Raman", "gruneisen_parameter": 1.88, "slope_cm-1_per_GPa": 2.9, "kinetic_energy_and_motion": "La 93%"}, {"frequency_cm-1": 201, "symmetry": "Bu", "allowed_in": "infrared", "gruneisen_parameter": 2.72, "slope_cm-1_per_GPa": 4.3, "kinetic_energy_and_motion": "O 86%; shifts O₂ groups"}, {"frequency_cm-1": 214, "symmetry": "Au", "allowed_in": "infrared", "gruneisen_parameter": 3.45, "slope_cm-1_per_GPa": 5.8, "kinetic_energy_and_motion": "O 86%; shifts O₂ groups"}, {"frequency_cm-1": 239, "symmetry": "Bu", "allowed_in": "infrared", "gruneisen_parameter": 2.75, "slope_cm-1_per_GPa": 5.2, "kinetic_energy_and_motion": "O 82%, La 18%; shifts O₂ groups"}, {"frequency_cm-1": 261, "symmetry": "Bg", "allowed_in": "Raman", "gruneisen_parameter": 1.04, "slope_cm-1_per_GPa": 2.1, "kinetic_energy_and_motion": "O 95%; turns O₂ groups"}, {"frequency_cm-1": 298, "symmetry": "Ag", "allowed_in": "Raman", "gruneisen_parameter": 1.76, "slope_cm-1_per_GPa": 4.1, "kinetic_energy_and_motion": "O 98%; turns O₂ groups"}, {"frequency_cm-1": 329, "symmetry": "Bu", "allowed_in": "infrared", "gruneisen_parameter": 1.91, "slope_cm-1_per_GPa": 5.0, "kinetic_energy_and_motion": "O 95%"}, {"frequency_cm-1": 332, "symmetry": "Au", "allowed_in": "infrared", "gruneisen_parameter": 1.9, "slope_cm-1_per_GPa": 5.0, "kinetic_energy_and_motion": "O 95%; stretches La–O"}, {"frequency_cm-1": 359, "symmetry": "Ag", "allowed_in": "Raman", "gruneisen_parameter": 1.56, "slope_cm-1_per_GPa": 4.4, "kinetic_energy_and_motion": "O 98%"}, {"frequency_cm-1": 373, "symmetry": "Bg", "allowed_in": "Raman", "gruneisen_parameter": 1.5, "slope_cm-1_per_GPa": 4.4, "kinetic_energy_and_motion": "O 99%; stretches La–O"}, {"frequency_cm-1": 393, "symmetry": "Ag", "allowed_in": "Raman", "gruneisen_parameter": 0.98, "slope_cm-1_per_GPa": 3.0, "kinetic_energy_and_motion": "O 96%"}, {"frequency_cm-1": 424, "symmetry": "Bu", "allowed_in": "infrared", "gruneisen_parameter": 0.95, "slope_cm-1_per_GPa": 3.2, "kinetic_energy_and_motion": "O 99%"}, {"frequency_cm-1": 869, "symmetry": "Ag", "allowed_in": "Raman", "gruneisen_parameter": 0.58, "slope_cm-1_per_GPa": 4.0, "kinetic_energy_and_motion": "O 100%; stretches O–O"}], "bulk_modulus_GPa": 127, "percent_change_of_axes_for_1_percent_of_volume": {"a": 0.31, "b": 0.27, "c": 0.44}}, "ground_state": {"method": "r²SCAN", "program": "dft", "energy_above_hull_meV_per_atom": 0, "magnetic_order": "none"}, "notes_on_the_results": {"notes": ["A separate calculation of its harmonic spectrum, by frozen waves, found no imaginary mode at its own wavevectors."]}, "run_times": {"this_property": ["r²SCAN relaxation in a fixed cell, 7 runs (6 atoms, 432 k-points): from 4 s (3 steps) to 19 s (5 steps) on 16 vCPUs, summing to 71 s.", "r²SCAN DFPT Γ-point phonons with their ground state, 3 runs (6 atoms, 108 k-points): 8 to 14 s each on 16 vCPUs (Intel Xeon), summing to 31 s.", "Together these used 27 vCPU-minutes."]}}